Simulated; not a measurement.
{"material": "amorphous Si₆₈Al₂₁B₁₁ oxide", "nominal_atomic_percent": {"Al": 7.39, "B": 3.87, "O": 64.79, "Si": 23.94}, "how_its_cells_were_made": "The learned potential PET-MAD-S 1.6 cooled 6 melts of about 100 atoms (starting temperature 3900 to 4500 K) at 110 to 120 K/ps, with its pressure corrected to DFT's, to 45% of their starting temperature, and then to 300 K in a few ps. VASP, in r²SCAN+rVV10 without spin, then relaxed each glass's atoms and volume at 0 K. Springs kept the hot anions from pairing. So fast a quench leaves more disorder than a real glass has, and the composition may really crystallise or unmix.", "cell": "Number 5 of 6. One cell's values scatter about the glass's.", "atoms_in_the_cell": {"Al": 7, "B": 3, "O": 63, "Si": 24}, "structure": {"method": "A learned potential's quench, last relaxed in r²SCAN+rVV10 by our DFT code.", "cubic_cell_side_angstrom": 11.301, "positions_angstrom": {"Al": [[1.06, 10.85, 2.38], [11.27, 4.85, 1.41], [9.21, 9.95, 5.44], [2.18, 0.52, 7.91], [3.06, 0.57, 1.13], [7.04, 10.54, 4.01], [3.9, 6.92, 0.51]], "B": [[4.15, 8.45, 9.35], [1.57, 0.53, 5.04], [5.4, 9.1, 2.1]], "O": [[4.92, 9.54, 8.96], [9.41, 4.6, 6.51], [3.57, 4.44, 2.57], [5.44, 3.3, 1.14], [9.78, 6.88, 7.58], [10.47, 9.29, 8.24], [5.37, 3.01, 3.77], [1.15, 0.68, 0.83], [4.69, 5.52, 11.24], [10.26, 8.64, 5.67], [10.62, 1.77, 10.56], [8.93, 3.4, 9.28], [1.02, 0.93, 6.34], [9.73, 0.03, 6.28], [7.65, 3.08, 5.29], [10.57, 1.95, 7.92], [10.89, 10.42, 10.67], [0.82, 0.35, 3.98], [3.99, 8.11, 10.61], [3.04, 6.53, 3.91], [10.29, 2.43, 5.36], [8.63, 0.79, 9.21], [2.71, 10.45, 2.07], [5.9, 9.34, 0.86], [6.04, 0.92, 9.62], [9.42, 4.47, 3.92], [6.78, 0.86, 4.28], [10.19, 6.51, 1.18], [1.25, 0.56, 9.33], [10.98, 9.81, 2.26], [3.52, 1.83, 2.21], [8.44, 10.15, 1.3], [2.46, 10.03, 7.11], [6.88, 4.37, 10.54], [2.92, 0.25, 5.16], [6.15, 8.13, 7.17], [3.35, 8.92, 4.73], [7.74, 2.87, 2.71], [8.94, 8.07, 2.81], [7.79, 6.63, 5.82], [5.77, 9.78, 3.18], [3.78, 0.71, 10.9], [3.72, 1.18, 8.28], [2.48, 6.55, 1.36], [7.62, 5.44, 8.2], [0.35, 5.21, 11.02], [7.95, 5.57, 2.11], [4.95, 10.29, 6.31], [10.83, 7.78, 10.33], [4.62, 3.09, 9.96], [9.12, 5.8, 10.23], [7.46, 9.28, 5.3], [3.45, 7.83, 8.28], [4.54, 7.99, 2.29], [1.49, 9.14, 9.35], [7.89, 7.73, 0.47], [1.0, 4.98, 2.77], [8.87, 10.48, 3.76], [9.89, 3.82, 1.46], [7.02, 10.6, 7.79], [7.5, 9.96, 10.2], [0.99, 7.76, 7.13], [5.53, 7.43, 4.67]], "Si": [[4.1, 7.71, 3.92], [4.5, 1.48, 9.69], [2.08, 8.59, 7.96], [9.43, 9.62, 2.48], [6.85, 2.43, 4.02], [5.36, 4.09, 11.03], [8.62, 5.9, 7.02], [7.43, 9.3, 0.35], [8.67, 6.94, 1.67], [10.51, 6.3, 10.83], [10.69, 8.12, 7.11], [11.2, 9.2, 9.69], [4.45, 3.1, 2.42], [3.48, 10.16, 5.73], [9.19, 3.62, 5.27], [7.27, 11.27, 9.26], [0.39, 0.56, 10.68], [2.48, 5.6, 2.65], [8.72, 4.13, 2.49], [6.72, 7.82, 5.69], [9.67, 2.0, 9.27], [10.63, 1.32, 6.46], [8.1, 4.73, 9.59], [5.75, 9.64, 7.58]]}}, "density": {"method": "The volume that VASP's r²SCAN+rVV10 gave after the learned potential's quench.", "known_error": "It was 4% from the measured density (root mean square) in 45 oxide glasses and dense films.", "g_per_cm3": 2.19}, "thermal_conductivity": {"method": "Calculated by the harmonic theory of Allen and Feldman, in r²SCAN+rVV10 without spin, by our plane-wave PAW DFT code. That relaxed the cell's atoms again at its volume, to 0.003 eV/Å, and found its force constants by perturbation theory, at 500 eV and Γ. They were interpolated to 4×4×4 wavevectors, with the long-ranged forces of the Born charges. A mode's diffusivity sums its couplings to the others by the heat flux, and we gave that sum's delta function a Gaussian's standard deviation of 1.6 meV, which is four spacings of the lower half of the modes. The modes have Bose–Einstein statistics, and the structure is frozen at every temperature. Anharmonicity, the long free paths of sound waves, any electrons' heat and a film's interfaces are left out.", "known_error": "It usually reads low, and it failed its check on films. For about 55 bulk oxide glasses at room temperature, it gave a median 0.8 of the measured value, and 0.65 to 1.1 for eight in ten. About a quarter of those were measured as diffusivities, which we multiplied by our own heat capacities. For 19 oxide and nitride films the median was 0.8 too, but that range was 0.5 to 1.6, and it predicted the changes between one laboratory's films no better than assuming none. In–Zn and In–Ga–Zn oxides read 0.45 to 0.75, and no oxide of Hf or Zr could be checked. Other temperatures are nearly unchecked, and the cold values can be much lower still, as Si₃N₄'s was at 100 K.", "at_300_k_w_per_m_k": 0.801, "along_x_y_and_z_at_300_k_w_per_m_k": [0.817, 0.818, 0.767], "by_temperature_w_per_m_k": {"100 K": 0.401, "150 K": 0.556, "200 K": 0.664, "250 K": 0.742, "300 K": 0.801, "400 K": 0.881, "500 K": 0.933, "600 K": 0.966}}, "dielectric_response": {"method": "Perturbation theory in r²SCAN+rVV10 by our DFT code, on a shifted 2×2×2 mesh, with the ions' part from the harmonic modes at Γ. One soft mode can dominate that part in a cell.", "known_error": "These weren't themselves checked against measurements. In 356 oxide cells both constants were a median 2% above those of a method in VASP, whose static constant erred by about 25% against measured oxides. That one was 1.6 to 1.8 times too high for five of nine films with much La or Zr, and only 0.4 to 0.6 of the four highest measured constants, those of Nb₂O₅, SrTa₂O₆, LaLuO₃ and a bismuth borate.", "electronic_dielectric_constant": 2.16, "static_dielectric_constant": 4.08, "mean_born_charges_e": {"Al": 2.63, "B": 2.11, "O": -1.59, "Si": 3.15}}, "run_times": ["r²SCAN+rVV10 relaxation, perturbation theory with a field and Allen–Feldman sums in our DFT code (97 atoms): 376 s on 16 vCPUs (AMD EPYC)."]}